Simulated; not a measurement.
{"formula": "CrPt12Al3", "space_group": "P4/mmm", "property": "relaxed structure and formation energy", "method": {"name": "r²SCAN", "program": "our DFT code", "known_error": "On magnetic metals in our tests, it missed measured formation enthalpies by 0.08 eV per atom and volumes by 2% on average. Its competing phases and elements may have used any of our builds. Put on one zero, their energies agreed within 0.13 meV per atom in nine of ten, but about one magnetic run in fifty ended in another state."}, "notes": ["A learned potential took the relaxation's first steps, and DFT finished it. No distortion of lower symmetry was looked for, except any that an order of spins or orbitals brings, so the crystal may be unstable against one.", "The values with spin–orbit coupling rest on a further run, with no atom moved and the spins started along c. All the others leave it out. In our tests on six compounds, our DFT code and VASP differed by 0.01 eV per atom on average in the coupling's effect on the formation energy.", "The hull is built from a list of measured and predicted phases of these elements, in the same method. Most of those were relaxed by a learned potential and then loosely by DFT, which in a few left the potential's cell as it was.", "In our tests the cohesive energies of 22 transition metals missed by 0.4 eV per atom on average, and a compound carries its elements' errors in proportion.", "The states at the Fermi level are averaged over about 0.1 eV.", "A label such as Pt1 counts that element's sites, in the structure's order.", "The formation energy is relative to antiferromagnetic bcc Cr, fcc Pt and fcc Al.", "Our list of phases has no other structure of this formula, so none was compared.", "r²SCAN puts the magnetic metals Cr, Fe and Co too low in energy beside many of their compounds, so one that has been made can seem unstable, most of all where that element is among its competing phases. In our tests, the formation energies of CoSb, Co₂P, Zr₂Co, HfCo₂, FeGe, FeSi and Cr₃Si lay about 0.1 to 0.2 eV per atom above measured ones, but those of Pt's alloys with Cr or Fe (CrPt₃, FePt, FePt₃ and Fe₃Pt) lay about as far below.", "A non-collinear magnetic order, of which none was calculated, may be lower.", "r²SCAN can give a metal moments that are too large, or that the real one lacks, and can choose the wrong order."], "caution": "Some of these results are doubtful; see the notes after them.", "structure": {"cell": {"a": 3.894, "c": 15.555}, "sites": [["Cr", "1a", 0, 0, 0], ["Pt", "1c", 0.5, 0.5, 0], ["Pt", "1d", 0.5, 0.5, 0.5], ["Pt", "2h", 0.5, 0.5, 0.2504], ["Pt", "4i", 0, 0.5, 0.1259], ["Pt", "4i", 0, 0.5, 0.3751], ["Al", "1b", 0, 0, 0.5], ["Al", "2g", 0, 0, 0.2516]], "relaxed_in": "r²SCAN", "before_relaxation": {"source": "a calculated one from the Alexandria database", "space_group": "P4/mmm", "cell": {"a": 3.924, "c": 15.644}, "sites": [["Cr", "1a", 0, 0, 0], ["Pt", "1c", 0.5, 0.5, 0], ["Pt", "1d", 0.5, 0.5, 0.5], ["Pt", "2h", 0.5, 0.5, 0.2496], ["Pt", "4i", 0, 0.5, 0.1245], ["Pt", "4i", 0, 0.5, 0.3749], ["Al", "1b", 0, 0, 0.5], ["Al", "2g", 0, 0, 0.252]]}}, "values": {"formation_energy_eV_per_atom": -0.62, "energy_above_hull_meV_per_atom": 16, "cohesive_energy_eV_per_atom": 5.77, "band_gap_eV": 0.0, "states_at_fermi_level_per_eV_per_atom": 0.89, "unenhanced_sommerfeld_coefficient_mJ_per_K2_per_mol_of_atoms": 2.11, "density_g_per_cm3": 17.42, "volume_Å3_per_atom": 14.74, "magnetic_order": "antiferromagnetic", "kind_of_order_is_decided_in_this_method": false, "net_moment_μB_per_formula_unit": 0.0, "formation_energy_with_spin_orbit_eV_per_atom": -0.597, "band_gap_with_spin_orbit_eV": 0.0, "states_at_fermi_level_with_spin_orbit_per_eV_per_atom": 0.82, "dimensions_of_bonding": 3, "is_polar": false, "nearest_neighbours_Å": {"Pt–Al": 2.74, "Cr–Pt": 2.75, "Pt–Pt": 2.75}, "neighbours": {"Cr": "12 Pt (4 at 2.75 and 8 at 2.76 Å) [cuboctahedron]", "Pt1": "4 Cr at 2.75 Å and 8 Pt at 2.76 Å [cuboctahedron]", "Pt2, Pt3 and Pt5": "8 Pt at 2.75 Å and 4 Al at 2.74 to 2.75 Å [cuboctahedron]", "Pt4": "8 Pt (6 at 2.75 and 2 at 2.76 Å), 2 Al at 2.76 Å and 2 Cr at 2.76 Å [cuboctahedron]", "Al1 and Al2": "12 Pt at 2.74 to 2.76 Å [cuboctahedron]"}, "shortest_distances_of_other_pairs_Å": {"Al–Al": 3.86, "Cr–Cr": 3.89, "Cr–Al": 3.91}, "lowest_mixture_of_other_formulas": [{"formula": "Pt3Al", "space_group": "P4/mbm", "share_of_atoms": 0.75, "formation_energy_eV_per_atom": -0.736, "structure_is_from": "the Materials Project"}, {"formula": "CrPt3", "space_group": "Pm-3m", "share_of_atoms": 0.25, "formation_energy_eV_per_atom": -0.334, "structure_is_from": "the Materials Project"}], "energy_above_that_mixture_meV_per_atom": 16}, "notes_on_the_results": {"notes": ["The magnetic order is undecided, since the lowest states are too close to rank with confidence."]}, "run_times": {"relaxation_and_ground_state": ["The learned potential PET-OMat, first guess at the structure, which DFT may not use (16 atoms): 9 s on 4 vCPUs (Intel Xeon).", "Our DFT code, r²SCAN single point, 3 runs (16 atoms, spin-polarised): from 9 s (32 k-points) to 30 s (200 k-points, light settings) on 4 vCPUs (AMD EPYC), summing to 67 s.", "Our DFT code, r²SCAN single point, 12 runs (spin-polarised): from 7 s (16 atoms, 243 k-points, light settings) to 5.3 min (64 atoms, 288 k-points) on 16 vCPUs (AMD EPYC), summing to 12 min.", "Our DFT code, r²SCAN relaxation, 2 runs (spin-polarised): 17 s (16 atoms, 196 k-points, 5 steps) and 4.4 min (64 atoms, 40 k-points, 4 steps) on 16 vCPUs.", "Our DFT code, r²SCAN single point with band energies (32 atoms, 576 k-points, bands at 77 k-points, spin-polarised): 2.2 min on 16 vCPUs (AMD EPYC).", "Our DFT code, r²SCAN single point with density of states (32 atoms, 64 k-points, 512-point k-mesh for the density of states, spin-polarised): 48 s on 16 vCPUs (AMD EPYC).", "Our DFT code, r²SCAN+SOC single point with density of states (32 atoms, 64 k-points, 512-point k-mesh for the density of states): 3.1 min on 16 vCPUs (AMD EPYC).", "Together these used 6.2 vCPU-hours."]}}